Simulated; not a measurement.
{"formula": "Sr3Mg2Ag4", "space_group": "C2/m", "property": "relaxed structure and formation energy", "method": {"name": "r²SCAN", "program": "dft", "known_error": "On alloys and other crystals with few anions or none in our tests, it missed measured formation enthalpies by 0.05 eV per atom and volumes by 1.5% on average. Its competing phases and elements may have used any of our builds. Put on one zero, their energies agreed within 0.13 meV per atom in nine of ten, but about one magnetic run in fifty ended in another state."}, "notes": ["A learned potential took the relaxation's first steps, and DFT finished it. No distortion of lower symmetry was looked for, except any that an order of spins or orbitals brings, so the crystal may be unstable against one.", "The hull is built from a list of measured and predicted phases of these elements, in the same method. Most of those were relaxed by a learned potential and then loosely by DFT, which in a few left the potential's cell as it was.", "In our tests the cohesive energies of 22 transition metals missed by 0.4 eV per atom on average, and a compound carries its elements' errors in proportion.", "The states at the Fermi level are averaged over about 0.1 eV.", "A label such as Sr1 counts that element's sites, in the structure's order.", "The formation energy is relative to fcc Sr (ferromagnetic in r²SCAN, unlike the real metal; the moments lower that metal by about 8 meV per Sr atom), hcp Mg and fcc Ag."], "values": {"formation_energy_eV_per_atom": -0.227, "energy_above_hull_meV_per_atom": 27, "cohesive_energy_eV_per_atom": 2.48, "band_gap_eV": 0.0, "states_at_fermi_level_per_eV_per_atom": 0.51, "unenhanced_sommerfeld_coefficient_mJ_per_K2_per_mol_of_atoms": 1.2, "density_g_per_cm3": 4.93, "volume_Å3_per_atom": 27.82, "magnetic_order": "none", "dimensions_of_bonding": 3, "is_polar": false, "nearest_neighbours_Å": {"Mg–Ag": 2.82, "Ag–Ag": 2.88, "Sr–Ag": 3.21}, "neighbours": {"Sr1": "8 Ag (4 at 3.49, 2 at 3.69 and 2 at 3.71 Å) and 4 Mg at 3.95 Å", "Sr2": "7 Ag at 3.21 to 3.39 Å, 4 Mg (2 at 3.50, 1 at 3.58 and 1 at 3.61 Å) and 1 Sr at 3.88 Å", "Mg": "4 Ag (2 at 2.82 and 2 at 2.88 Å), 6 Sr at 3.50 to 3.95 Å and 2 Mg at 3.58 Å", "Ag1": "3 Mg (2 at 2.82 and 1 at 2.88 Å), 1 Ag at 2.93 Å and 5 Sr (2 at 3.37, 2 at 3.39 and 1 at 3.71 Å)", "Ag2": "2 Ag at 2.88 Å, 1 Mg at 2.88 Å and 6 Sr at 3.21 to 3.69 Å"}, "lowest_mixture_of_other_formulas": [{"formula": "SrAg", "space_group": "Pnma", "share_of_atoms": 0.444, "formation_energy_eV_per_atom": -0.289, "structure_is_from": "the Materials Project"}, {"formula": "SrMg3Ag2", "space_group": "P6/mmm", "share_of_atoms": 0.444, "formation_energy_eV_per_atom": -0.211, "structure_is_from": "Alexandria"}, {"formula": "SrAg2", "space_group": "Imma", "share_of_atoms": 0.111, "formation_energy_eV_per_atom": -0.287, "structure_is_from": "the Materials Project"}], "energy_above_that_mixture_meV_per_atom": 27}, "structure": {"cell": {"a": 12.285, "b": 4.697, "c": 9.382, "beta": 112.35}, "sites": [["Sr", "2a", 0, 0, 0], ["Sr", "4i", 0.3724, 0, 0.2991], ["Mg", "4i", 0.3217, 0, 0.6505], ["Ag", "4i", 0.0842, 0, 0.424], ["Ag", "4i", 0.2759, 0, 0.9298]], "relaxed_in": "r²SCAN", "before_relaxation": {"source": "a calculated one from the Alexandria database", "space_group": "C2/m", "cell": {"a": 12.033, "b": 4.838, "c": 9.365, "beta": 111.21}, "sites": [["Sr", "2a", 0, 0, 0], ["Sr", "4i", 0.3703, 0, 0.3005], ["Mg", "4i", 0.3222, 0, 0.6515], ["Ag", "4i", 0.0857, 0, 0.4192], ["Ag", "4i", 0.2752, 0, 0.9288]]}}, "notes_on_the_results": {"notes": ["Another structure of this formula, one from Alexandria in space group C2/m too but with its atoms arranged differently, lies 12 meV per atom below the crystal. That structure has a formation energy of −0.240 eV per atom and 28.0 Å³ per atom, and is listed with 9 atoms in its primitive cell. On its own mesh of k-points, that structure's gap is zero in r²SCAN.", "No lower state came from starting with parallel spins."]}, "run_times": {"relaxation_and_ground_state": ["The learned potential PET-MAD, first guess at the structure, which DFT may not use (9 atoms): 12 s on 4 vCPUs (AMD EPYC).", "r²SCAN single point, 2 runs (9 atoms): 11 s (135 k-points, light settings) and 22 s (36 k-points, spin-polarised) on 4 vCPUs (Intel Xeon).", "r²SCAN single point, 3 runs (9 atoms): from 10 s to 11 s (both of those: 135 k-points, spin-polarised, light settings) on 16 vCPUs (Intel Xeon), summing to 31 s.", "r²SCAN relaxation, 2 runs (9 atoms): 13 s (180 k-points, 5 steps) and 20 s (432 k-points, 4 steps) on 16 vCPUs (Intel Xeon).", "r²SCAN single point with band energies (9 atoms, 240 k-points, bands at 254 k-points): 21 s on 16 vCPUs (Intel Xeon).", "Together these used 26 vCPU-minutes."]}}